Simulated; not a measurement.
{"material": "amorphous Zr₈₀Mg₁₂Sr₈ oxynitride with 6% N", "nominal_atomic_percent": {"Mg": 4.37, "N": 3.82, "O": 59.79, "Sr": 2.91, "Zr": 29.12}, "how_its_cells_were_made": "The learned potential PET-MAD-S 1.6 cooled 6 melts of about 102 atoms (starting temperature 3700 to 4400 K) at 87 to 730 K/ps, with its pressure corrected to DFT's, to 45% of their starting temperature, and then to 300 K in a few ps. VASP, in r²SCAN+rVV10 without spin, then relaxed each glass's atoms and volume at 0 K. Springs kept the hot anions from pairing. So fast a quench leaves more disorder than a real glass has, and the composition may really crystallise or unmix.", "cell": "Number 2 of 6. One cell's values scatter about the glass's.", "atoms_in_the_cell": {"Mg": 5, "N": 4, "O": 60, "Sr": 3, "Zr": 29}, "structure": {"method": "A learned potential's quench, last relaxed in r²SCAN+rVV10 by our DFT code.", "cubic_cell_side_angstrom": 10.855, "positions_angstrom": {"Mg": [[2.29, 6.47, 5.11], [0.84, 2.99, 10.0], [0.28, 10.75, 9.29], [3.2, 1.15, 9.95], [5.03, 2.9, 2.82]], "N": [[4.12, 8.41, 1.92], [2.67, 4.71, 6.1], [3.03, 2.09, 5.86], [9.17, 5.36, 2.74]], "O": [[10.73, 1.19, 6.46], [2.04, 7.08, 7.91], [3.72, 10.48, 6.72], [5.26, 4.09, 6.99], [10.74, 6.68, 8.64], [0.85, 2.07, 3.4], [1.8, 9.91, 2.21], [10.23, 0.15, 2.41], [5.47, 5.29, 9.6], [2.04, 1.83, 8.39], [10.28, 7.92, 2.57], [8.34, 9.03, 1.27], [6.24, 6.29, 2.36], [8.15, 6.39, 0.56], [1.38, 0.07, 0.05], [8.39, 0.27, 4.92], [2.24, 8.35, 5.73], [1.82, 10.78, 4.67], [4.97, 7.77, 7.44], [0.17, 5.64, 0.21], [7.61, 0.45, 10.84], [1.36, 8.03, 0.46], [9.33, 2.44, 4.25], [6.52, 6.28, 5.65], [0.91, 4.57, 3.19], [10.11, 9.4, 10.21], [10.62, 2.6, 0.83], [8.39, 10.28, 8.18], [8.1, 5.23, 8.02], [10.45, 4.08, 8.8], [6.38, 3.83, 4.08], [7.79, 7.5, 9.18], [4.57, 9.66, 4.25], [9.12, 7.77, 6.67], [6.44, 9.6, 6.39], [7.76, 2.19, 8.76], [6.01, 9.08, 10.2], [1.21, 9.75, 7.88], [7.43, 8.36, 4.07], [8.17, 2.84, 1.79], [5.41, 3.81, 1.16], [2.34, 4.57, 9.04], [2.55, 2.66, 0.33], [3.08, 5.66, 0.69], [3.6, 7.71, 9.8], [3.62, 10.2, 9.31], [5.92, 1.24, 3.52], [4.25, 6.87, 4.51], [3.38, 1.88, 3.23], [0.39, 6.37, 5.8], [4.63, 2.61, 9.19], [7.95, 3.18, 6.48], [3.82, 0.37, 0.97], [3.82, 4.46, 3.53], [7.96, 4.08, 10.39], [10.73, 3.83, 6.26], [5.85, 1.47, 6.13], [2.07, 7.04, 3.19], [10.44, 9.6, 5.48], [10.21, 1.58, 9.31]], "Sr": [[8.82, 5.49, 5.55], [6.08, 10.3, 1.87], [5.92, 0.32, 8.3]], "Zr": [[3.11, 9.34, 0.39], [5.74, 7.32, 9.24], [10.07, 3.34, 2.64], [8.7, 2.08, 10.68], [8.43, 9.6, 6.3], [2.26, 3.38, 4.35], [9.14, 5.83, 9.65], [9.65, 2.58, 7.51], [4.02, 4.07, 10.63], [6.76, 3.88, 8.38], [8.23, 7.41, 2.45], [7.34, 2.07, 4.82], [3.41, 3.28, 7.48], [7.36, 4.7, 1.47], [5.11, 5.0, 5.18], [10.41, 0.54, 4.38], [10.71, 9.47, 1.27], [2.69, 9.01, 3.8], [4.43, 0.74, 4.96], [3.22, 8.79, 7.84], [0.88, 5.11, 7.36], [1.78, 6.56, 9.95], [0.43, 6.22, 2.14], [8.09, 9.39, 10.04], [0.26, 8.12, 6.78], [1.98, 1.19, 1.78], [5.8, 8.13, 5.26], [1.83, 0.56, 6.68], [4.15, 6.5, 2.33]]}}, "density": {"method": "The volume that VASP's r²SCAN+rVV10 gave after the learned potential's quench.", "known_error": "It was 4% from the measured density (root mean square) in 45 oxide glasses and dense films.", "g_per_cm3": 5.25}, "thermal_conductivity": {"method": "Calculated by the harmonic theory of Allen and Feldman, in r²SCAN+rVV10 without spin, by our plane-wave PAW DFT code. That relaxed the cell's atoms again at its volume, to 0.003 eV/Å, and found its force constants by perturbation theory, at 500 eV and Γ. They were interpolated to 4×4×4 wavevectors, with the long-ranged forces of the Born charges. A mode's diffusivity sums its couplings to the others by the heat flux, and we gave that sum's delta function a Gaussian's standard deviation of 1.1 meV, which is four spacings of the lower half of the modes. The modes have Bose–Einstein statistics, and the structure is frozen at every temperature. Anharmonicity, the long free paths of sound waves, any electrons' heat and a film's interfaces are left out.", "known_error": "It usually reads low, and it failed its check on films. For about 55 bulk oxide glasses at room temperature, it gave a median 0.8 of the measured value, and 0.65 to 1.1 for eight in ten. About a quarter of those were measured as diffusivities, which we multiplied by our own heat capacities. For 19 oxide and nitride films the median was 0.8 too, but that range was 0.5 to 1.6, and it predicted the changes between one laboratory's films no better than assuming none. In–Zn and In–Ga–Zn oxides read 0.45 to 0.75, and no oxide of Hf or Zr could be checked. Other temperatures are nearly unchecked, and the cold values can be much lower still, as Si₃N₄'s was at 100 K.", "cautions": ["Some of these results are doubtful; see the notes after them."], "at_300_k_w_per_m_k": 0.977, "along_x_y_and_z_at_300_k_w_per_m_k": [0.943, 1.05, 0.937], "by_temperature_w_per_m_k": {"100 K": 0.476, "150 K": 0.673, "200 K": 0.813, "250 K": 0.91, "300 K": 0.977, "400 K": 1.06, "500 K": 1.1, "600 K": 1.13}, "notes_on_the_results": {"cautions": ["In this cell, some interpolated modes away from Γ are imaginary, and are left out."]}}, "dielectric_response": {"method": "Perturbation theory in r²SCAN+rVV10 by our DFT code, on a shifted 2×2×2 mesh, with the ions' part from the harmonic modes at Γ. One soft mode can dominate that part in a cell.", "known_error": "These weren't themselves checked against measurements. In 356 oxide cells both constants were a median 2% above those of a method in VASP, whose static constant erred by about 25% against measured oxides. That one was 1.6 to 1.8 times too high for five of nine films with much La or Zr, and only 0.4 to 0.6 of the four highest measured constants, those of Nb₂O₅, SrTa₂O₆, LaLuO₃ and a bismuth borate.", "electronic_dielectric_constant": 4.59, "static_dielectric_constant": 22.6, "mean_born_charges_e": {"Mg": 2.15, "N": -3.02, "O": -2.51, "Sr": 2.67, "Zr": 4.96}}, "notes_on_the_results": {"remarks": ["1 of the 6 melts showed Bragg peaks at first, and ended amorphous only when cooled again, faster."]}, "run_times": ["r²SCAN+rVV10 relaxation, perturbation theory with a field and Allen–Feldman sums in our DFT code (101 atoms): 576 s on 16 vCPUs (AMD EPYC)."]}